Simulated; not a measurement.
{"formula": "CuCrZrS4", "space_group": "P2/m", "property": "Bader charges", "method": {"name": "r²SCAN, with Bader's analysis of the density", "program": "our DFT code", "known_error": "In our tests on over 100 crystals, our DFT code's and VASP's mean charges of an element differed by 0.01 e in the median, and by about 0.3 e at most, in perchlorates, where our DFT code's match a calculation with all the electrons."}, "notes": ["A Bader charge is not an oxidation state: in a salt it's usually smaller, and in an alloy it also counts how the atoms share the space.", "Our own script averages the atoms' charges, and gives any maximum of the density on a bond between two like atoms of a non-metal or metalloid to those atoms.", "The remaining notes are on the crystal's structure and ground state.", "r²SCAN can choose the wrong magnetic order, or give one to a crystal that really has none."], "caution": "The crystal's structure or ground state is in some doubt; see the notes after the results.", "values": {"mean_charges_e": {"Cu": 0.68, "Cr": 1.37, "Zr": 2.15, "S": -1.05}, "mean_basin_volumes_Å3": {"Cu": 11.3, "Cr": 9.7, "Zr": 12.3, "S": 23.8}}, "structure": {"cell": {"a": 5.878, "b": 3.573, "c": 6.109, "beta": 92.11}, "sites": [["Cu", "1a", 0, 0, 0], ["Cr", "1d", 0.5, 0, 0], ["Zr", "1h", 0.5, 0.5, 0.5], ["S", "2m", 0.2521, 0, 0.3124], ["S", "2n", 0.2595, 0.5, 0.8408]], "relaxed_in": "r²SCAN", "starting_structure": "a calculated one from the Materials Project"}, "ground_state": {"method": "r²SCAN", "program": "our DFT code", "energy_above_hull_meV_per_atom": 75, "magnetic_order": "antiferromagnetic"}, "notes_on_the_results": {"notes": ["The remaining notes are on the crystal's structure and ground state.", "The crystal lies 75 meV per atom above another structure of this formula, one from the Materials Project in space group Imma.", "Calculated moments can open a gap as narrow as this crystal's in one that is really a metal, as r²SCAN's do in TaSe₂, though a real gap may also be wider."]}, "run_times": {"this_property": ["Our DFT code, r²SCAN single point with Bader charges (14 atoms, 336 k-points, spin-polarised): 42 s on 16 vCPUs (AMD EPYC)."]}}